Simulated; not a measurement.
{"formula": "ZrCuSiAs", "space_group": "P4/nmm", "property": "Bader charges", "method": {"name": "r²SCAN, with Bader's analysis of the density", "program": "our DFT code", "known_error": "In our tests on over 100 crystals, our DFT code's and VASP's mean charges of an element differed by 0.01 e in the median, and by about 0.3 e at most, in perchlorates, where our DFT code's match a calculation with all the electrons."}, "notes": ["A Bader charge is not an oxidation state: in a salt it's usually smaller, and in an alloy it also counts how the atoms share the space.", "Our own script averages the atoms' charges, and gives any maximum of the density on a bond between two like atoms of a non-metal or metalloid to those atoms.", "Electrons between the atoms, as in an electride, count as an atom's unless the density has a maximum there."], "values": {"mean_charges_e": {"Zr": 1.59, "Cu": 0.12, "Si": -0.63, "As": -1.09}, "mean_basin_volumes_Å3": {"Zr": 13.8, "Cu": 12.1, "Si": 18.4, "As": 20.3}}, "structure": {"origin_choice": 2, "cell": {"a": 3.65, "c": 9.707}, "sites": [["Zr", "2c", 0.25, 0.25, 0.2785], ["Cu", "2a", 0.75, 0.25, 0], ["Si", "2b", 0.75, 0.25, 0.5], ["As", "2c", 0.25, 0.25, 0.8245]], "relaxed_in": "r²SCAN", "starting_structure": "a calculated one from the Materials Project"}, "ground_state": {"method": "r²SCAN", "program": "our DFT code", "energy_above_hull_meV_per_atom": 14, "magnetic_order": "none"}, "run_times": {"this_property": ["Our DFT code, r²SCAN single point with Bader charges (8 atoms, 726 k-points): 19 s on 4 vCPUs (AMD EPYC)."]}}